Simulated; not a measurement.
{"formula": "Rb2LiNiCl6", "space_group": "P-3m1", "property": "Bader charges", "method": {"name": "r²SCAN+U+rVV10 (U = 2.4 eV on Ni), with Bader's analysis of the density", "program": "our DFT code", "known_error": "In our tests on over 100 crystals, our DFT code's and VASP's mean charges of an element differed by 0.01 e in the median, and by about 0.3 e at most, in perchlorates, where our DFT code's match a calculation with all the electrons."}, "notes": ["A Bader charge is not an oxidation state: in a salt it's usually smaller, and in an alloy it also counts how the atoms share the space.", "Our own script averages the atoms' charges, and gives any maximum of the density on a bond between two like atoms of a non-metal or metalloid to those atoms.", "Electrons between the atoms, as in an electride, count as an atom's unless the density has a maximum there.", "The remaining notes are on the crystal's structure and ground state.", "r²SCAN+U+rVV10 can choose the wrong magnetic order, or give one to a crystal that really has none."], "caution": "The crystal's structure or ground state is in some doubt; see the notes after the results.", "structure": {"cell": {"a": 6.794, "c": 5.929}, "sites": [["Rb", "2d", "1/3", "2/3", 0.257], ["Li", "1a", 0, 0, 0], ["Ni", "1b", 0, 0, 0.5], ["Cl", "6i", 0.1616, 0.8384, 0.7308]], "relaxed_in": "r²SCAN+U+rVV10 (U = 2.4 eV on Ni)", "starting_structure": "a calculated one, made by putting other elements into a structure from the Materials Project or the Crystallography Open Database and relaxing it with the learned potential PET-OMat"}, "values": {"mean_charges_e": {"Rb": 0.88, "Li": 0.9, "Ni": 1.16, "Cl": -0.64}, "mean_basin_volumes_Å3": {"Rb": 26.6, "Li": 3.3, "Ni": 9.3, "Cl": 28.5}}, "ground_state": {"method": "r²SCAN+U+rVV10", "program": "our DFT code", "energy_above_hull_meV_per_atom": 44, "magnetic_order": "ferromagnetic", "kind_of_order_is_decided_in_this_method": false}, "notes_on_the_results": {"notes": ["The remaining notes are on the crystal's structure and ground state.", "The magnetic order is undecided, since the lowest states are too close to rank with confidence.", "The crystal comes out as a metal with its U, which suits insulators: a U favours moments, and an order of charges or orbitals that would open a gap can be missed."]}, "run_times": {"this_property": ["Our DFT code, r²SCAN+U+rVV10 single point with Bader charges (10 atoms, 486 k-points, spin-polarised): 51 s on 16 vCPUs (Intel Xeon)."]}}